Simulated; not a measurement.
{"formula": "C18H22N8O2S2", "space_group": "P-1", "property": "effective masses", "method": {"name": "r²SCAN+rVV10 without spin–orbit coupling or phonons, as the bare bands' conductivity masses, averaged over each edge's carriers at 300 K", "program": "The DFT code and BoltzTraP2 26.3.1"}, "notes": ["A carrier's mass is the harmonic mean over directions.", "The distance to the next band is the least at one k-point, among the states within 0.1 eV of the edge.", "Coordinates of k are in the reciprocal axes of the conventional cell.", "The remaining notes are on the crystal's structure and ground state.", "In a crystal of molecules, the gap in r²SCAN+rVV10 was typically 35 to 45% narrower than by G₀W₀ in our tests."], "caution": "Some of these results are doubtful; see the notes after them.", "structure": {"cell": {"a": 7.274, "b": 7.967, "c": 9.518, "alpha": 72.52, "beta": 71.36, "gamma": 67.73}, "sites": [["C", "2i", 0.0971, 0.4623, 0.0288], ["C", "2i", 0.2137, 0.2531, 0.375], ["C", "2i", 0.2291, 0.1471, 0.6442], ["C", "2i", 0.2453, 0.989, 0.7653], ["C", "2i", 0.2478, 0.9527, 0.9189], ["C", "2i", 0.2579, 0.9274, 0.4966], ["C", "2i", 0.259, 0.82, 0.7404], ["C", "2i", 0.2799, 0.5025, 0.908], ["C", "2i", 0.2885, 0.663, 0.358], ["H", "2i", 0.0723, 0.52, 0.1266], ["H", "2i", 0.0752, 0.2721, 0.3423], ["H", "2i", 0.1353, 0.3117, 0.0675], ["H", "2i", 0.1648, 0.6338, 0.4517], ["H", "2i", 0.2409, 0.0453, 0.9845], ["H", "2i", 0.1995, 0.3771, 0.4079], ["H", "2i", 0.2891, 0.4693, 0.8022], ["H", "2i", 0.2776, 0.6416, 0.2535], ["H", "2i", 0.3456, 0.2242, 0.2801], ["H", "2i", 0.422, 0.4203, 0.9443], ["H", "2i", 0.4342, 0.5771, 0.3862], ["O", "2i", 0.2076, 0.3058, 0.648], ["N", "2i", 0.2393, 0.1021, 0.5066], ["N", "2i", 0.2683, 0.7833, 0.6088], ["N", "2i", 0.2605, 0.7777, 0.9835], ["N", "2i", 0.2659, 0.6971, 0.8737], ["S", "2i", 0.2661, 0.9038, 0.3176]], "relaxed_in": "r²SCAN+rVV10", "starting_structure": "a measured one from the Crystallography Open Database"}, "values": {"electron_mass_mₑ": 3.0, "electron_masses_by_direction_mₑ": {"at 17° from [01−1]": 1.9, "at 13° from the normal to the bc plane": 2.8, "at 18° from b": 8.9}, "electron_density_of_states_mass_mₑ": 3.1, "effective_density_of_conduction_states_at_300_K_per_cm3": 1.4e+20, "conduction_bottom_at": "zone-boundary point k = (0.5, 0, 0.5)", "distance_to_the_next_conduction_band_eV": 0.38, "hole_mass_mₑ": 3.4, "hole_masses_by_direction_mₑ": {"at 14° from [1−11]": 1.6, "at 22° from [1−1−1]": 4.6, "at 16° from [110]": 34}, "hole_density_of_states_mass_mₑ": 4.7, "effective_density_of_valence_states_at_300_K_per_cm3": 2.6e+20, "valence_top_at": "zone-boundary point k = (0.5, 0.5, 0)", "distance_to_the_next_valence_band_eV": 0.11}, "ground_state": {"method": "r²SCAN+rVV10", "program": "dft", "energy_above_hull_meV_per_atom": 200, "magnetic_order": "none"}, "notes_on_the_results": {"notes": ["The remaining notes are on the crystal's structure and ground state.", "Its volume ends 7% smaller than in the measured structure from which it began. The calculation leaves out thermal and zero-point expansion."], "on_the_method": {"known_error": "We have no test on crystals of molecules or on bands as narrow as its holes', whose masses depend strongly on the functional, and whose real carriers often hop as small polarons."}}, "run_times": {"this_property": ["r²SCAN+rVV10 single point with band energies, 5 runs (52 atoms, 24 k-points): from 21 s (bands at 62 k-points) to 51 s (bands at 320 k-points) on 16 vCPUs, summing to 2.6 min.", "BoltzTraP2, band interpolation and Boltzmann transport (52 atoms, 4 bands, 578 irreducible k-points): 7 s on 4 vCPUs (AMD EPYC).", "Together these used 42 vCPU-minutes."]}}